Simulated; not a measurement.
{"formula": "Pt3Ag", "space_group": "P4/mmm", "property": "relaxed structure and formation energy", "method": {"name": "r²SCAN", "program": "dft", "known_error": "On alloys and other crystals with few anions or none in our tests, it missed measured formation enthalpies by 0.05 eV per atom and volumes by 1.5% on average. Its competing phases and elements may have used any of our builds. Put on one zero, their energies agreed within 0.13 meV per atom in nine of ten, but about one magnetic run in fifty ended in another state."}, "notes": ["A learned potential took the relaxation's first steps, and DFT finished it. No distortion of lower symmetry was looked for, except any that an order of spins or orbitals brings, so the crystal may be unstable against one.", "The values with spin–orbit coupling rest on a further run, with no atom moved and the spins started along c. All the others leave it out.", "The hull is built from a list of measured and predicted phases of these elements, in the same method. Most of those were relaxed by a learned potential and then loosely by DFT, which in a few left the potential's cell as it was.", "In our tests the cohesive energies of 22 transition metals missed by 0.4 eV per atom on average, and a compound carries its elements' errors in proportion.", "The states at the Fermi level are averaged over about 0.1 eV.", "A label such as Pt1 counts that element's sites, in the structure's order.", "The formation energy is relative to fcc Pt and fcc Ag."], "caution": "Some of these results are doubtful; see the notes after them.", "values": {"formation_energy_eV_per_atom": 0.011, "energy_above_hull_meV_per_atom": 51, "cohesive_energy_eV_per_atom": 4.97, "band_gap_eV": 0.0, "states_at_fermi_level_per_eV_per_atom": 1.0, "unenhanced_sommerfeld_coefficient_mJ_per_K2_per_mol_of_atoms": 2.35, "density_g_per_cm3": 18.28, "volume_Å3_per_atom": 15.74, "magnetic_order": "antiferromagnetic", "kind_of_order_is_decided_in_this_method": false, "net_moment_μB_per_formula_unit": 0.0, "formation_energy_with_spin_orbit_eV_per_atom": 0.01, "band_gap_with_spin_orbit_eV": 0.0, "states_at_fermi_level_with_spin_orbit_per_eV_per_atom": 1.29, "dimensions_of_bonding": 3, "is_polar": false, "nearest_neighbours_Å": {"Ag–Ag": 2.77, "Pt–Pt": 2.77}, "neighbours": {"Pt1": "12 Pt (4 at 2.77 and 8 at 2.78 Å) [cuboctahedron]", "Pt2": "8 Pt (4 at 2.77 and 4 at 2.78 Å) and 4 Ag at 2.89 Å [cuboctahedron]", "Ag": "4 Ag at 2.77 Å and 8 Pt at 2.89 Å [cuboctahedron]"}, "lowest_mixture_of_other_formulas": [{"formula": "PtAg", "space_group": "R-3m", "share_of_atoms": 0.5, "formation_energy_eV_per_atom": -0.082, "structure_is_from": "the Materials Project"}, {"formula": "Pt", "share_of_atoms": 0.5}], "energy_above_that_mixture_meV_per_atom": 51}, "measured": ["Measured on AgPt3 (Pm-3m): volume 14.83 Å³/atom (diffraction)."], "structure": {"cell": {"a": 2.773, "c": 8.186}, "sites": [["Pt", "1a", 0, 0, 0], ["Pt", "2h", 0.5, 0.5, 0.2408], ["Ag", "1b", 0, 0, 0.5]], "relaxed_in": "r²SCAN", "before_relaxation": {"source": "a calculated one from the Alexandria database", "space_group": "P4/mmm", "cell": {"a": 2.787, "c": 8.298}, "sites": [["Pt", "1a", 0, 0, 0], ["Pt", "2h", 0.5, 0.5, 0.2409], ["Ag", "1b", 0, 0, 0.5]]}}, "notes_on_the_results": {"notes": ["Another structure of this formula, one from Alexandria in space group R-3m, lies 24 meV per atom below the crystal. That structure has a formation energy of −0.013 eV per atom and 15.7 Å³ per atom, and is listed with 4 atoms in its primitive cell. On its own mesh of k-points, that structure's gap is zero in r²SCAN.", "Another structure of this formula, one from the Materials Project in space group Pm-3m, lies 7 meV per atom below the crystal.", "The magnetic order is undecided, since the lowest states are too close to rank with confidence. DFT often gives a metal weak moments that the real one lacks, so this one's may not be real.", "Spin–orbit coupling's change in the states at the Fermi level is so large that it may come from a sharp peak in the density of states, and is then unreliable.", "The moments vanish in a run with spin–orbit coupling, so the magnetic order that is given may exist only without it."]}, "run_times": {"relaxation_and_ground_state": ["The learned potential PET-MAD, first guess at the structure, which DFT may not use (4 atoms): 11 s on 4 vCPUs (AMD EPYC).", "r²SCAN single point, 13 runs: from 6 s (4 atoms, 486 k-points, light settings) to 80 s (8 atoms, 300 k-points, spin-polarised, light settings) on 4 vCPUs (Intel Xeon), summing to 5.0 min.", "r²SCAN single point, 3 runs (8 atoms, spin-polarised): from 13 s (400 k-points, light settings) to 23 s (300 k-points, light settings) on 16 vCPUs (Intel Xeon), summing to 58 s.", "r²SCAN relaxation, 3 runs (4 atoms, 588 k-points): from 10 s (4 steps) to 24 s (spin-polarised, 5 steps) on 4 vCPUs (Intel Xeon), summing to 56 s.", "r²SCAN relaxation, 3 runs (4 atoms): from 16 s (3,468 k-points, 5 steps) to 22 s (3,468 k-points, spin-polarised, 4 steps) on 16 vCPUs (Intel Xeon), summing to 57 s.", "r²SCAN single point, 4 runs (8 atoms, spin-polarised, light settings): from 64 s (243 k-points) to 2.1 min (294 k-points) on 4 vCPUs (Intel Xeon), summing to 6.3 min.", "r²SCAN single point with band energies (8 atoms, 1,734 k-points, bands at 198 k-points, spin-polarised): 42 s on 16 vCPUs (Intel Xeon).", "r²SCAN single point with density of states (8 atoms, 162 k-points, 1,296-point k-mesh for the density of states, spin-polarised): 11 s on 16 vCPUs (Intel Xeon).", "r²SCAN+SOC single point with density of states, 2 runs (8 atoms, 162 k-points, 1,296-point k-mesh for the density of states): 40 to 42 s each on 16 vCPUs (Intel Xeon).", "r²SCAN+SOC single point with density of states (8 atoms, 162 k-points, 1,296-point k-mesh for the density of states): 3.5 min on 16 vCPUs (Intel Xeon).", "Together these used 2.9 vCPU-hours."]}}